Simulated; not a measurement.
{"formula": "GdFeO3", "space_group": "Pnma", "property": "lattice thermal conductivity", "of": {"temperature_K": 300}, "method": {"name": "the phonons' Boltzmann equation with three-phonon, four-phonon and isotope scattering but none by spins, and wave-like tunnelling between branches, on forces from r²SCAN+U", "program": "The DFT code, phono3py 4.13 and FourPhonon 1.3, with our own scripts for the force constants", "known_error": "In our test of r²SCAN near 300 K on 44 crystals that are bonded in three dimensions, it lay typically 13% above single crystals' measured values and 50% above polycrystals', and one in ten was off by a factor of 2. None of those was a metal or a magnet, or held hydrogen."}, "notes": ["The conductivity is a mean over directions, for the perfect lattice as it is at 0 K, whether or not that survives to this temperature.", "The force constants were fitted to the forces in 70 randomly displaced supercells, with Born charges found by perturbation theory with PBEsol+U, on the crystal as relaxed in that, with a U of 3.5 eV on Fe.", "The strongest bonds set the cubic forces' share, which says little of a loosely held atom.", "The carriers' medians are weighted by the heat that each mode carries, and that of the free path needn't be the product of the other two. These medians follow whichever modes still carry the heat, so more scattering can raise them.", "Branches are counted from the lowest at each wavevector.", "The phonons' mesh has 315 wavevectors, and a listed mode's share of the heat is that of all its equivalent wavevectors together. The modes nearest Γ also stand for the longer waves that the mesh misses, so their shares, and those of the lowest frequencies, depend on the mesh.", "Tunnelling between branches is in the conductivity, and is left out of the shares of the heat and of the medians.", "The heat capacity and the diffusivity too are the vibrations' alone.", "Wavevectors q are in the reciprocal axes of the conventional cell.", "The remaining notes are on the crystal's structure and ground state.", "In our tests on oxides, the gap in r²SCAN with a U missed measured ones by 0.5 eV on average, and was about as often too wide as too narrow.", "r²SCAN+U can choose the wrong magnetic order, or give one to a crystal that really has none."], "caution": "The crystal's structure or ground state is in some doubt; see the notes after the results.", "values": {"conductivity_W_per_m_K": 5.7, "conductivity_by_axis_W_per_m_K": {"a": 5.3, "b": 5.8, "c": 6.1}, "isotopically_pure_conductivity_W_per_m_K": 5.8, "conductivity_in_100_nm_grains_W_per_m_K": 3.7, "conductivity_by_axis_within_one_100_nm_grain_W_per_m_K": {"a": 3.5, "b": 3.8, "c": 3.7}, "frequency_below_which_heat_is_carried_in_100_nm_grains_cm-1": {"50%": 75, "90%": 286}, "percent_of_heat_by_the_lowest_three_branches_in_100_nm_grains": 60, "lattice_thermal_diffusivity_mm2_per_s": 2.0, "isochoric_heat_capacity_MJ_per_m3_K": 2.89, "heat_carriers": {"median_free_path_nm": 52, "median_speed_km_per_s": 2.9, "median_lifetime_ps": 16, "percent_of_heat_capacity_that_carries_half_the_heat": 0.43}, "frequency_below_which_heat_is_carried_cm-1": {"50%": 62, "90%": 227}, "percent_of_heat_by_frequency_cm-1": {"0 to 50": 34, "50 to 100": 44, "100 to 150": 6, "150 to 200": 3, "200 to 250": 5, "250 to 300": 2, "300 to 350": 1, "over 350": 5}, "percent_of_heat_by_branch": {"1": 19, "2": 25, "3": 30, "4": 2, "5": 1, "6": 1, "7 to 60": 22}, "modes_that_carry_the_most_heat": [{"branch": 3, "at": "q = (0, 0, 1/9)", "equivalent_wavevectors": 2, "frequency_cm-1": 43, "speed_km_per_s": 6.0, "lifetime_ps": 64, "percent_of_heat": 7.4}, {"branch": 3, "at": "q = (0, 1/5, 1/9)", "equivalent_wavevectors": 4, "frequency_cm-1": 67, "speed_km_per_s": 5.3, "lifetime_ps": 21, "percent_of_heat": 4.1}, {"branch": 3, "at": "q = (1/7, 0, 0)", "equivalent_wavevectors": 2, "frequency_cm-1": 51, "speed_km_per_s": 5.5, "lifetime_ps": 30, "percent_of_heat": 3.9}, {"branch": 3, "at": "q = (1/7, 1/5, 0)", "equivalent_wavevectors": 4, "frequency_cm-1": 76, "speed_km_per_s": 5.3, "lifetime_ps": 18, "percent_of_heat": 3.6}, {"branch": 3, "at": "q = (0, 1/5, 0)", "equivalent_wavevectors": 2, "frequency_cm-1": 51, "speed_km_per_s": 5.5, "lifetime_ps": 25, "percent_of_heat": 3.3}, {"branch": 3, "at": "q = (1/7, 0, 1/9)", "equivalent_wavevectors": 4, "frequency_cm-1": 67, "speed_km_per_s": 5.5, "lifetime_ps": 14, "percent_of_heat": 3.0}, {"branch": 3, "at": "q = (1/7, 1/5, 1/9)", "equivalent_wavevectors": 8, "frequency_cm-1": 84, "speed_km_per_s": 4.6, "lifetime_ps": 10, "percent_of_heat": 2.7}, {"branch": 2, "at": "q = (1/7, 0, 0)", "equivalent_wavevectors": 2, "frequency_cm-1": 33, "speed_km_per_s": 3.7, "lifetime_ps": 43, "percent_of_heat": 2.5}], "heat_capacity_weighted_anharmonic_linewidth_percent_of_frequency": 2.4, "cubic_forces_at_classical_thermal_displacements_percent_of_harmonic": 14, "four_phonon_percent_of_heat_carrying_phonons_scattering": 8, "tunnelling_percent_of_conductivity": 8}, "structure": {"cell": {"a": 5.619, "b": 7.684, "c": 5.347}, "sites": [["Gd", "4c", 0.0638, 0.25, 0.4831], ["Fe", "4a", 0, 0, 0], ["O", "4c", 0.4653, 0.25, 0.6039], ["O", "8d", 0.1987, 0.554, 0.6967]], "relaxed_in": "r²SCAN+U (U = 2.5 eV on Fe)", "starting_structure": "a measured one from the Crystallography Open Database"}, "ground_state": {"method": "r²SCAN+U", "program": "dft", "energy_above_hull_meV_per_atom": 0, "magnetic_order": "antiferromagnetic", "kind_of_order_is_decided_in_this_method": false}, "notes_on_the_results": {"notes": ["The forces are those of the antiferromagnetic state that was calculated, at 0 K. Its spins then have less symmetry than the crystal, so the fit averages the force constants over their domains, and misses the harmonic forces by 0.2%. Heat that the spins carry is left out, and so is their scattering of phonons. That scattering would lower the lattice's part, above all where the spins are disordered. In our test at 300 K, MnF₂, MnO and MnTe, and NiO and Fe₂O₃ with a U, came out at 0.7 to 1.4 times their measured conductivities, but Cr₂O₃ at 3.4 times.", "The conductivity would be 8% higher without four-phonon scattering, and unchanged in the relaxation-time approximation.", "Our own correction for the longest sound waves, which phono3py's mesh samples poorly, gives 17% of the conductivity.", "The grains' walls are taken to scatter every phonon. The conductivity in grains includes 0.46 W/(m K) of tunnelling, which was calculated again with the walls' scattering added to the modes' widths. The values by axis within one grain include tunnelling.", "Tunnelling isn't calculated again for the mean values without four-phonon scattering and with one isotope of each element, but is held at 0.46 W/(m K).", "By the fitted force constants, the lowest optical mode at Γ is 84 cm⁻¹, moving the atoms mostly along b, with 85% of its kinetic energy on Gd; and the lowest mode of the waves that double the cell, at q = (0, 1/2, 0), is 68 cm⁻¹, moving the atoms mostly along c, with 70% of its kinetic energy on Gd, 16% on Fe and 14% on O. A mode can be low because its atoms are heavy, so these shares needn't show which atom is held most loosely.", "A separate calculation of its harmonic spectrum, by frozen waves, found no imaginary mode at its own wavevectors.", "The remaining notes are on the crystal's structure and ground state.", "Learned potentials relaxed some other structures of this formula and put them higher, and DFT didn't calculate them, so one may still be lower.", "The magnetic order is undecided, since the lowest states are too close to rank with confidence."]}, "run_times": {"this_property": ["Drawing of randomly displaced supercells: 3 s on 4 vCPUs (Intel Xeon).", "r²SCAN+U single point, 74 runs (spin-polarised): from 16 s (80 atoms, 4 k-points) to 78 s (100 atoms, 2×2×2 k-mesh) on 16 vCPUs (AMD EPYC), summing to 48 min.", "PBEsol+U single point (20 atoms, 36 k-points, spin-polarised): 25 s on 4 vCPUs (AMD EPYC).", "PBEsol+U single point (20 atoms, 180 k-points, spin-polarised): 21 s on 16 vCPUs (AMD EPYC).", "PBEsol+U relaxation (20 atoms, 36 k-points, spin-polarised, 6 steps): 14 s on 16 vCPUs (AMD EPYC).", "PBEsol+U single point with band energies, 2 runs (20 atoms, 180 k-points, spin-polarised): 23 s (bands at 5 k-points) and 48 s (bands at 102 k-points) on 16 vCPUs (AMD EPYC).", "PBEsol+U DFPT permittivity and Born charges with their ground state (20 atoms, 72 k-points, further k-points of its own for the field's response, spin-polarised): 59 s on 16 vCPUs (AMD EPYC).", "phono3py and FourPhonon, phonon Boltzmann transport with three-phonon scattering and randomly sampled four-phonon processes, after a fit of force constants to given forces (20 atoms, 315 three-phonon q-points): 3.9 min on 16 vCPUs (AMD EPYC).", "Together these used 15 vCPU-hours."]}}